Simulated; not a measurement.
{"formula": "RbNaN4", "space_group": "I4_1/amd", "property": "Bader charges", "method": {"name": "r²SCAN, with Bader's analysis of the density", "program": "our DFT code", "known_error": "In our tests on over 100 crystals, our DFT code's and VASP's mean charges of an element differed by 0.01 e in the median, and by about 0.3 e at most, in perchlorates, where our DFT code's match a calculation with all the electrons."}, "notes": ["A Bader charge is not an oxidation state: in a salt it's usually smaller, and in an alloy it also counts how the atoms share the space.", "Our own script averages the atoms' charges, and gives any maximum of the density on a bond between two like atoms of a non-metal or metalloid to those atoms.", "Electrons between the atoms, as in an electride, count as an atom's unless the density has a maximum there.", "The remaining notes are on the crystal's structure and ground state.", "r²SCAN can give a metal moments that are too large, or that the real one lacks, and can choose the wrong order."], "values": {"mean_charges_e": {"Rb": 0.82, "Na": 0.9, "N": -0.43}, "mean_basin_volumes_Å3": {"Rb": 25.6, "Na": 8.7, "N": 17.5}}, "structure": {"origin_choice": 2, "cell": {"a": 5.987, "c": 11.635}, "sites": [["Rb", "4a", 0, 0.75, 0.125], ["Na", "4b", 0, 0.25, 0.375], ["N", "16h", 0, 0.1522, 0.6154]], "relaxed_in": "r²SCAN", "starting_structure": "a calculated one from the Alexandria database"}, "ground_state": {"method": "r²SCAN", "program": "our DFT code", "energy_above_hull_meV_per_atom": 25, "magnetic_order": "ferromagnetic", "kind_of_order_is_decided_in_this_method": false}, "run_times": {"this_property": ["Our DFT code, r²SCAN single point with Bader charges (12 atoms, 432 k-points, spin-polarised): 17 s on 16 vCPUs (Intel Xeon)."]}}